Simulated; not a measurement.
{"formula": "Rb2SrOs2O7", "space_group": "I4/mmm", "property": "Bader charges", "method": {"name": "r²SCAN, with Bader's analysis of the density", "program": "our DFT code", "known_error": "In our tests on over 100 crystals, our DFT code's and VASP's mean charges of an element differed by 0.01 e in the median, and by about 0.3 e at most, in perchlorates, where our DFT code's match a calculation with all the electrons."}, "notes": ["Sites are numbered by element in the order of the structure's list, and are given only where an element's atoms differ by 0.05 e or more.", "A Bader charge is not an oxidation state: in a salt it's usually smaller, and in an alloy it also counts how the atoms share the space.", "Our own script averages the atoms' charges, and gives any maximum of the density on a bond between two like atoms of a non-metal or metalloid to those atoms.", "The values leave out spin–orbit coupling.", "The remaining notes are on the crystal's structure and ground state.", "With spin–orbit coupling a gap in r²SCAN is usually too narrow, so it needn't be nearer the real one than the gap without.", "The magnetic orders were compared without spin–orbit coupling, which is strong on Os, and can change which is lowest.", "r²SCAN can choose the wrong magnetic order, or give one to a crystal that really has none."], "caution": "The crystal's structure or ground state is in some doubt; see the notes after the results.", "values": {"mean_charges_e": {"Rb": 0.85, "Sr": 1.65, "Os": 2.33, "O": -1.14}, "charges_of_unlike_sites_e": {"O1": -1.25, "O2": -1.08, "O3": -1.15}, "mean_basin_volumes_Å3": {"Rb": 23.2, "Sr": 15.3, "Os": 10.6, "O": 12.6}}, "structure": {"cell": {"a": 3.92, "c": 22.241}, "sites": [["Rb", "4e", 0, 0, 0.1914], ["Sr", "2a", 0, 0, 0], ["Os", "4e", 0, 0, 0.4083], ["O", "2b", 0, 0, 0.5], ["O", "4e", 0, 0, 0.3246], ["O", "8g", 0, 0.5, 0.0854]], "relaxed_in": "r²SCAN", "starting_structure": "a calculated one from the Open Quantum Materials Database"}, "ground_state": {"method": "r²SCAN", "program": "our DFT code", "energy_above_hull_meV_per_atom": 12, "magnetic_order": "antiferromagnetic"}, "notes_on_the_results": {"notes": ["The remaining notes are on the crystal's structure and ground state.", "Without a U, the gap in r²SCAN of a compound with moments on an open d shell can be several times too narrow."]}, "run_times": {"this_property": ["Our DFT code, r²SCAN single point with Bader charges (24 atoms, 189 k-points, spin-polarised): 63 s on 16 vCPUs (Intel Xeon)."]}}